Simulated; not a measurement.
{"formula": "TlAg2NiF8", "space_group": "P2/m", "property": "electric field gradients and quadrupole couplings", "method": {"name": "r²SCAN+U (U = 2.4 eV on Ni)", "program": "our DFT code", "known_error": "In our tests on 74 crystals, none a known magnet or with a U, 83 quadrupole couplings lay typically 10% from the measured ones, but small ones can be far off, and in four salts with nearly degenerate d orbitals Fe's Mössbauer splittings were mostly 1.6 to 3 times too large."}, "notes": ["The gradients are for atoms at rest. Vzz is the tensor's principal value of largest size. A coupling is the size of eQVzz/h, for the isotope's tabulated quadrupole moment Q (Stone, IAEA, INDC(NDS)-0833, 2021). A site's number counts its element's sites in the structure's order.", "Spin–orbit coupling is left out, which can move the gradients at and beside Tl. In our tests it moved some heavy elements' by next to nothing, and Bi's in Bi₂Se₃ by over half.", "The gradient at Ni is less sure than the known error says. In our repeats of gradients over 0.3 × 10²¹ V/m² that passed our other checks, our DFT code's and VASP's sizes differed by over a quarter at 17 of 48 sites of Ni and 12 of 44 of Ir, against 4% of all others.", "We haven't compared a gradient at Tl with measurement, so the known error doesn't cover it.", "The gradients are those of the magnetic state, whose order, uneven filling of the orbitals or slight distortion can give a site a gradient or an asymmetry that the structure's symmetry forbids. Where it makes a site's atoms differ, the largest is given. An NQR line leaves out the hyperfine field of that order, which would split it.", "The remaining notes are on the crystal's structure and ground state.", "r²SCAN+U can choose the wrong magnetic order, or give one to a crystal that really has none."], "caution": "Some of these results are doubtful; see the notes after them.", "values": {"sites": {"Tl": {"Vzz_1e21_V_per_m2": -15.8, "asymmetry": 0.89}, "Ag": {"Vzz_1e21_V_per_m2": -10.1, "asymmetry": 0.06}, "Ni": {"Vzz_1e21_V_per_m2": -2.93, "asymmetry": 0.1, "Vzz_axis": "towards a neighbouring F", "isotope": "61Ni", "quadrupole_coupling_size_MHz": 11.5, "highest_NQR_line_MHz": 5.74}, "F1": {"Vzz_1e21_V_per_m2": -9.78, "asymmetry": 0.34}, "F2": {"Vzz_1e21_V_per_m2": 10.2, "asymmetry": 0.95}, "F3": {"Vzz_1e21_V_per_m2": -9.3, "asymmetry": 0.87}}}, "structure": {"cell": {"a": 5.167, "b": 6.637, "c": 5.178, "beta": 93.76}, "sites": [["Tl", "1a", 0, 0, 0], ["Ag", "2l", 0.5, 0.268, 0.5], ["Ni", "1b", 0, 0.5, 0], ["F", "2m", 0.3359, 0, 0.2839], ["F", "2n", 0.3041, 0.5, 0.2486], ["F", "4o", 0.1496, 0.2645, 0.8057]], "relaxed_in": "r²SCAN+U (U = 2.4 eV on Ni)", "starting_structure": "a calculated one from the Alexandria database"}, "ground_state": {"method": "r²SCAN+U", "program": "our DFT code", "energy_above_hull_meV_per_atom": 43, "magnetic_order": "antiferromagnetic", "kind_of_order_is_decided_in_this_method": false}, "notes_on_the_results": {"notes": ["By Löwdin's projections, Ni's d orbitals hold 8.17 electrons, and dxy + dx²−y² − (dxz + dyz)/2 − dz² is −0.01, with z along the axis of Vzz. These counts move charge from anions to cations, so they compare only between sites with like neighbours, and to about 0.03 electron. A positive imbalance makes Vzz more positive, but uneven p orbitals, which aren't counted, often outweigh it.", "Where the asymmetry is near 1, Vzz's sign and axis say little.", "The remaining notes are on the crystal's structure and ground state.", "The magnetic order is undecided, since the lowest states are too close to rank with confidence.", "The electrons with a U may settle in several states, and this is the lowest that a search found in this cell.", "The crystal has moments on Ag, which has no U, and in our tests on such compounds so narrow a gap in r²SCAN+U was typically a seventh of HSE06's."]}, "run_times": {"this_property": ["Our DFT code, r²SCAN+U single point with electric field gradients (24 atoms, 108 k-points, spin-polarised): 46 s on 16 vCPUs (Intel Xeon).", "Our DFT code, r²SCAN+U single point (24 atoms, 108 k-points, spin-polarised): 53 s on 16 vCPUs (Intel Xeon).", "Together these used 26 vCPU-minutes."]}}